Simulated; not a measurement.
{"formula": "Nb4AgGaC2", "space_group": "P-6m2", "property": "Bader charges", "method": {"name": "r²SCAN, with Bader's analysis of the density", "program": "our DFT code", "known_error": "In our tests on over 100 crystals, our DFT code's and VASP's mean charges of an element differed by 0.01 e in the median, and by about 0.3 e at most, in perchlorates, where our DFT code's match a calculation with all the electrons."}, "notes": ["A Bader charge is not an oxidation state: in a salt it's usually smaller, and in an alloy it also counts how the atoms share the space.", "Our own script averages the atoms' charges, and gives any maximum of the density on a bond between two like atoms of a non-metal or metalloid to those atoms.", "Electrons between the atoms, as in an electride, count as an atom's unless the density has a maximum there."], "structure": {"cell": {"a": 3.139, "c": 13.901}, "sites": [["Nb", "2g", 0, 0, 0.3435], ["Nb", "2h", "1/3", "2/3", 0.1704], ["Ag", "1a", 0, 0, 0], ["Ga", "1d", "1/3", "2/3", 0.5], ["C", "2i", "2/3", "1/3", 0.2549]], "relaxed_in": "r²SCAN", "starting_structure": "a calculated one from the Open Quantum Materials Database"}, "values": {"mean_charges_e": {"Nb": 1.29, "Ag": -0.69, "Ga": -0.69, "C": -1.89}, "mean_basin_volumes_Å3": {"Nb": 13.9, "Ag": 21.6, "Ga": 19.4, "C": 11.1}}, "ground_state": {"method": "r²SCAN", "program": "our DFT code", "energy_above_hull_meV_per_atom": 106, "magnetic_order": "none"}, "run_times": {"this_property": ["Our DFT code, r²SCAN single point with Bader charges (8 atoms, 1,024 k-points): 34 s on 4 vCPUs (Intel Xeon)."]}}